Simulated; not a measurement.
{"formula": "RbI", "space_group": "Fm-3m", "property": "the electronic and static permittivities, Born charges and optical vibrations at Γ", "method": {"name": "the dielectric response, starting from the crystal as relaxed in r²SCANh", "program": "our DFT code", "run_in": "r²SCANh", "as_run": ["Our DFT code calculated the response to a field and the vibrations at Γ by perturbation theory in r²SCANh, for the relaxed crystal."], "by_quantity": ["birefringence: r²SCANh, of the electrons alone, at long wavelengths; in size", "refractive index: r²SCANh, of the electrons alone, at long wavelengths"], "in_general": "Perturbation theory gives the electronic permittivity and, except in most magnets, the Born charges. Where it can't take the ground state's functional, another stands in. Harmonic vibrations give the ions' part. Against measurements, r²SCAN's electronic permittivity was typically 5% off (HSE06's 2%), at worst 31% high or 66% low, and the top frequency 3%. Across 120 crystals, r²SCAN's static permittivity was typically 4% off below 20, and 21% above. Our DFT code gives the electrons' response and force constants. A repeat uses VASP. Our own scripts take slopes where runs give only forces or Berry phases, impose symmetry and sum rules, find the modes, and apply Gonze and Lee's formulas."}, "notes": ["Our DFT code calculated the response to a field and the vibrations at Γ by perturbation theory in r²SCANh, for the relaxed crystal."], "values": {"electronic_permittivity": 2.61, "static_permittivity": 4.8, "refractive_index": 1.615, "birefringence": 0, "lowest_optical_vibration_at_Γ_in_cm⁻¹": 74, "highest_vibration_at_Γ_without_the_longitudinal_shift_in_cm⁻¹": 74, "highest_vibration_at_Γ_with_the_longitudinal_shift_in_cm⁻¹": 101}, "structure": {"cell": {"a": 7.4}, "sites": [["Rb", "4a", 0, 0, 0], ["I", "4b", 0.5, 0.5, 0.5]], "relaxed_in": "r²SCANh", "starting_structure": "a measured one from the Crystallography Open Database"}, "notes_on_the_results": {"notes": ["Electronic permittivity ε∞, with the ions held: 2.61. Well below the gap and above the vibrations, the mean gives a refractive index of 1.615.", "Born charges in e, as means over directions: Rb +1.14, I −1.14.", "Static permittivity, with the ions free and the cell held: 4.83. The ions' part comes from the vibration at 74 cm⁻¹, whose kinetic energy is 60% Rb and 40% I.", "Optical vibrations at Γ, without the longitudinal shift, in cm⁻¹: 74* (×3). Those marked * are infrared-active. With the field that a long polar wave brings, the highest frequency in any direction is 101 cm⁻¹."]}, "run_times": {"this_calculation": ["Our DFT code, r²SCANh DFPT Γ-point phonons with their ground state (2 atoms, 5×5×5 k-mesh): 36 s on 16 vCPUs (Intel Xeon).", "Our DFT code, r²SCANh single point (2 atoms, 3×3×3 k-mesh): 12 s on 16 vCPUs (Intel Xeon).", "Our DFT code, r²SCANh DFPT permittivity and Born charges with their ground state, 2 runs (2 atoms): 20 s (5×5×5 k-mesh) and 54 s (3×3×3 k-mesh) on 16 vCPUs (Intel Xeon).", "Together these used 33 vCPU-minutes."]}}